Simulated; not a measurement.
{"formula": "SrLa2WO7", "space_group": "P2_1/c", "property": "Seebeck coefficient against doping and temperature", "of": {"carriers": "electrons"}, "method": {"name": "Boltzmann equation at a constant relaxation time, on HSE06's bands with spin–orbit coupling, as our own script fitted them to its levels and r²SCAN's", "program": "The DFT code and BoltzTraP2 26.3.1", "known_error": "In our only tests with gaps over 1 eV in r²SCAN, on three oxides and TiCoSb, whose gaps reach 2.2 eV, it fell short of all 14 measured coefficients, typically by a third. Our checks add no k-points between the lines that a note describes, so a value can occasionally be off by several times what they show, above all where many bands cross near an edge, as in a supercell."}, "notes": ["Each mass is that of one parabolic band with as many electrons and the same conductivity or Seebeck coefficient.", "The values without an axis are for grains of all orientations side by side. In so low a symmetry the axes are the conductivity's principal ones, which are found anew at each doping and temperature.", "While one sign of carrier conducts, the coefficient depends on how the relaxation time changes with energy, and not on its length. The second set of values has scattering in proportion to the density of states, which in doped crystals missed measurements by more, nearly always falling short, and sometimes had the wrong sign.", "Doping only moves the Fermi level in the static crystal's bands, which is crude at 10²¹ per cm³. Phonon drag and polarons are left out, and whether the crystal can be so doped or so heated isn't calculated.", "The remaining notes are on the crystal's structure and ground state.", "In a wide-gap oxide of Ti, V, Nb, Ta, Mo or W, the gap in r²SCAN is typically 0 to 15% below the measured edge of absorption, by our tests."], "caution": "Some of these results are doubtful; see the notes after them.", "structure": {"cell": {"a": 8.849, "b": 5.786, "c": 12.675, "beta": 105.13}, "sites": [["Sr", "4e", 0.011, 0.0142, 0.365], ["La", "4e", 0.2991, 0.515, 0.4173], ["La", "4e", 0.4297, 0.014, 0.6306], ["W", "4e", 0.212, 0.0382, 0.1646], ["O", "4e", 0.0009, 0.5538, 0.3353], ["O", "4e", 0.1809, 0.2441, 0.0359], ["O", "4e", 0.1941, 0.7266, 0.5748], ["O", "4e", 0.2412, 0.1584, 0.7412], ["O", "4e", 0.259, 0.6139, 0.8022], ["O", "4e", 0.4359, 0.0533, 0.178], ["O", "4e", 0.4951, 0.2411, 0.4896]], "relaxed_in": "r²SCAN", "starting_structure": "a calculated one from the Materials Project"}, "values": {"net_doping_per_cm3": [1e+18, 1e+19, 1e+20, 1e+21], "seebeck_coefficient_microvolt_per_K": {"300 K": [-702, -504, -309, -133], "600 K": [-780, -582, -384, -189], "900 K": [-812, -614, -415, -217]}, "seebeck_coefficient_with_scattering_by_density_of_states_microvolt_per_K": {"300 K": [-626, -428, -233, -71], "600 K": [-735, -537, -340, -156], "900 K": [-787, -589, -391, -198]}, "seebeck_coefficient_by_axis_microvolt_per_K": {"best conducting": {"300 K": [-685, -487, -291, -109], "600 K": [-821, -622, -424, -228], "900 K": [-844, -646, -447, -248]}, "second": {"300 K": [-740, -542, -348, -176], "600 K": [-749, -551, -352, -153], "900 K": [-777, -579, -380, -179]}, "third": {"300 K": [-682, -484, -288, -104], "600 K": [-749, -550, -352, -154], "900 K": [-780, -582, -383, -183]}}, "conductivity_over_relaxation_time_1e18_per_ohm_m_s": {"300 K": [0.0056, 0.055, 0.53, 4.1], "600 K": [0.0032, 0.032, 0.32, 2.8], "900 K": [0.0024, 0.024, 0.23, 2.2]}, "conductivity_over_relaxation_time_by_axis_1e18_per_ohm_m_s": {"best conducting": {"300 K": [0.0075, 0.074, 0.71, 5.0], "600 K": [0.0042, 0.042, 0.42, 4.1], "900 K": [0.0037, 0.037, 0.36, 3.5]}, "second": {"300 K": [0.0052, 0.052, 0.51, 4.6], "600 K": [0.0036, 0.036, 0.35, 2.9], "900 K": [0.0022, 0.022, 0.22, 1.9]}, "third": {"300 K": [0.004, 0.04, 0.38, 2.6], "600 K": [0.0019, 0.019, 0.19, 1.5], "900 K": [0.0012, 0.012, 0.12, 1.0]}}, "fermi_level_above_the_conduction_band_bottom_eV": {"300 K": [-0.15, -0.09, -0.03, 0.04], "600 K": [-0.37, -0.25, -0.13, 0.0], "900 K": [-0.6, -0.43, -0.25, -0.06]}, "conductivity_mass_in_electron_masses": {"300 K": [5.1, 5.1, 5.3, 6.9], "600 K": [8.7, 8.7, 8.8, 10], "900 K": [12, 12, 12, 13]}, "seebeck_mass_in_electron_masses": {"300 K": [5.0, 5.0, 5.1, 5.2], "600 K": [4.6, 4.6, 4.6, 4.4], "900 K": [3.9, 3.9, 3.9, 3.7]}, "highest_power_factor_over_relaxation_time_1e10_W_per_m_K2_s": {"300 K": 7.7, "600 K": 10, "900 K": 10}, "doping_at_that_power_factor_per_cm3": {"300 K": 6e+20, "600 K": 1e+21, "900 K": 1e+21}, "seebeck_coefficient_at_that_power_factor_microvolt_per_K": {"300 K": -174, "600 K": -189, "900 K": -217}, "gap_of_these_bands_eV": 4.45}, "ground_state": {"method": "r²SCAN", "program": "dft", "energy_above_hull_meV_per_atom": 0, "magnetic_order": "none"}, "notes_on_the_results": {"notes": ["The electrons are so heavy that they may hop rather than move in bands, which the calculation assumes.", "The bands are r²SCAN's, corrected by a fit to HSE06's own levels at 34 k-points. Near the edges the fit misses a point that is left out of it by about 2 meV, on average.", "The bands have a gap of 4.45 eV. HSE06 places f bands only roughly, so these results would be unreliable if the narrow f bands of La lay near a band edge, which this calculation doesn't tell.", "The sums count the calculated bands' states within 1.2 eV of the band edges, with BoltzTraP2's limit on the Fermi function's argument (fd._FD_XMAX) set to 60. For the second set, our script finds the mean squared velocity at each energy in bins of 0.005 meV, on up to eight randomly shifted k-meshes.", "BoltzTraP2 interpolated the bands from 958 k-points that symmetry leaves distinct, and misses further points near the edges by about 1 meV. The crystal's lattice planes lie up to 12.2 Å apart, so each k-point near a band edge was put on a line of 16 across the zone, at right angles to those planes. As a check, the sums were repeated with lines of half as many, and with a Fourier series that is smoother from one line to the next, each time with other random shifts. That changes the given tables of Seebeck coefficients and conductivities by 2% or less, with a coefficient's size taken as at least 86 μV/K and at most 500.", "The highest power factor is sought among the dopings of 10¹⁷ to 10²¹ per cm³ that give the coefficient the carriers' own sign, and leave the Fermi level within 0.5 eV of the gap. At 600 and 900 K it is still rising at one of those limits."]}, "run_times": {"this_property": ["r²SCAN+SOC single point with band energies, 5 runs (44 atoms, 18 k-points): from 1.9 min (bands at 4 k-points) to 3.4 min (bands at 38 k-points) on 16 vCPUs (Intel Xeon), summing to 14 min.", "Gaussian-process model of a hybrid's correction to the bands, 3 runs: 1 to 2 s each on 4 vCPUs (AMD EPYC), summing to 5 s.", "HSE06+SOC single point with band energies, 5 runs (44 atoms, 9 k-points, bands at 6 k-points, light settings): 15 to 23 min each on 8 vCPUs (Intel Xeon), summing to 95 min.", "r²SCAN+SOC single point with band energies, 20 runs (44 atoms, 18 k-points): from 1.8 min (bands at 43 k-points) to 11 min (bands at 44 k-points) on 16 vCPUs (Intel Xeon), summing to 2.3 h.", "BoltzTraP2, band interpolation and Boltzmann transport, 3 runs (44 atoms): from 25 s (40 bands, 486 irreducible k-points) to 44 s (41 bands, 958 irreducible k-points) on 4 vCPUs (AMD EPYC), summing to 1.7 min.", "Together these used 53 vCPU-hours."]}}